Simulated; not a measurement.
{"formula": "La(OH)S", "space_group": "P2_1/m", "property": "refractive index and optical absorption", "method": {"name": "r²SCAN by independent particles, moved to HSE06's gap, without excitons, local fields, phonons or spin–orbit coupling", "program": "dft", "known_error": "In our tests on 54 crystals with direct gaps over 1.2 eV, it missed the refractive index measured below the gap by 3% on average, while Abbe numbers were about a quarter too high, and absorption near the edge was often only half the measured."}, "notes": ["r²SCAN misplaces the f levels of La, so the transitions from or to them are unreliable.", "The onsets share the error of HSE06's gap. In our tests on 150 semiconductors to which it gave 1 to 4 eV, HSE06 missed the measured gap by 0.3 eV on average, and was up to about 1 eV too narrow in ionic ones.", "Coordinates of k are in the reciprocal axes of the conventional cell.", "The remaining notes are on the crystal's structure and ground state.", "The gap in r²SCAN is typically 20 to 30% too narrow, by our tests."], "structure": {"cell": {"a": 5.717, "b": 4.199, "c": 6.728, "beta": 113.66}, "sites": [["La", "2e", 0.1512, 0.25, 0.2872], ["O", "2e", 0.8163, 0.25, 0.9104], ["H", "2e", 0.6409, 0.25, 0.8965], ["S", "2e", 0.6962, 0.25, 0.3748]], "relaxed_in": "r²SCAN", "starting_structure": "a calculated one, made by putting other elements into a structure from the Materials Project or the Crystallography Open Database and relaxing it with the learned potential PET-OMat"}, "values": {"refractive_index_at_long_wavelengths": 2.11, "electronic_permittivity": 4.44, "refractive_index_at_589_nm": 2.19, "refractive_index_at_589_nm_by_polarisation": {"perpendicular to the ab plane": 2.1, "along b": 2.14, "along a": 2.32}, "birefringence_at_long_wavelengths": 0.182, "birefringence_at_589_nm": 0.22, "abbe_number": 18, "onset_of_direct_absorption_at_1_per_μm_eV": 4.02, "onset_above_band_gap_eV": 0.32, "onset_of_direct_absorption_at_10_per_μm_eV": 4.3, "direct_absorption_at_589_nm_per_μm": 0, "efficiency_of_an_ideal_solar_cell_0.5_μm_thick_by_direct_absorption_percent": 0.0}, "ground_state": {"method": "r²SCAN", "program": "dft", "energy_above_hull_meV_per_atom": 0, "magnetic_order": "none"}, "notes_on_the_results": {"notes": ["Every transition is moved up by 0.62 eV, which makes the least direct gap 4.00 eV, as in HSE06. The band gap in HSE06 is 3.69 eV, and without phonons nothing is absorbed between the two.", "The transition across r²SCAN's least direct gap, at a point near k = (0, 0.23, 0), is weak: its Kane energy 2|p|²/m is 0.48 eV, as a mean over polarisations. The first transition at that point whose mean Kane energy is 1 eV or more lies 0.63 eV higher.", "Some polarisation reaches 1 per μm at 4.00 eV, and at 4.35 eV all of them do, a spread of 0.34 eV. The first polarisation lies along b and the last perpendicular to the ab plane, 90° apart.", "Up to 11 eV, the mean ε₂, smoothed by 0.1 eV, has peaks of 5.4 at 5.2 eV, 5.4 at 7.0 eV and 5.6 at 8.8 eV."]}, "run_times": {"this_property": ["HSE06 single point with band energies (8 atoms, 50 k-points, bands at 7 k-points): 19 s on 16 vCPUs (Intel Xeon).", "r²SCAN single point with independent-particle optics (8 atoms, 120 k-points, 78 bands, k·p interpolation between the k-points): 79 s on 4 vCPUs (Intel Xeon).", "r²SCAN single point with independent-particle optics (8 atoms, 120 k-points, 1 k-point for the optics, 39 empty bands): 18 s on 4 vCPUs (Intel Xeon).", "Together these used 12 vCPU-minutes."]}}